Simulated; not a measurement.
{"series": "The Σ99 (771)[1-10] symmetric tilt boundary in fcc crystals", "what_changes": "the crystal", "about": "These values are gathered from the members' own records, and the series may have further members that aren't given here. A pair of members is compared in the methods that have both. The methods disagree on it if two put it in opposite orders, each by more than any stated margin, and it's otherwise too close to tell if one is within that margin. Signs are counted likewise. A percentage is null where the mean size is within the margin. Agreement between methods doesn't show that they're right.", "quantities": [{"quantity": "the boundary's energy, in J/m²", "methods_and_checks": [{"for": ["Ag", "Al", "Au", "Cu", "Ir", "Rh"], "about": "DFT at 0 K in the DFT code, on the lowest form that a search with potentials found, but for any that was set aside. r²SCAN relaxed it, and PBEsol and RPBE are single points, scaled to their own bulk volumes. The parted faces keep the boundary's repeat, with no larger reconstruction, and may keep part of the boundary. This sort missed its lab check, of clean boundaries in metals. The median of three of our higher-energy boundaries stood for a polycrystal. The energies were measured hot, and ours are at 0 K. Works of separation are unchecked."}, {"for": ["Co", "Pd", "Pt"], "about": "DFT at 0 K in the DFT code, on the lowest form that a search with potentials found, but for any that was set aside. The parted faces keep the boundary's repeat, with no larger reconstruction, and may keep part of the boundary. This sort missed its lab check, of clean boundaries in metals. The median of three of our higher-energy boundaries stood for a polycrystal. The energies were measured hot, and ours are at 0 K. Works of separation are unchecked."}], "members": [{"member": "Ag", "note": "Few or none of the search's random starts led straight to this form, so a lower one may well exist. The grains are distorted even in their middles (an atom's neighbours lie up to 0.29 Å from their places), so the two boundaries interact. ", "r²SCAN": 0.358, "PBEsol": 0.433, "RPBE": 0.286}, {"member": "Al", "r²SCAN": 0.45, "PBEsol": 0.386, "RPBE": 0.341}, {"member": "Au", "note": "Few or none of the search's random starts led straight to this form, so a lower one may well exist. With all its atoms free, the cleaved cell's thin grains or its second boundary changed, and r²SCAN's work of separation was 1.50 J/m². So the half of it around that boundary was held, which can leave the work a few per cent high. The grains are distorted even in their middles (an atom's neighbours lie up to 0.17 Å from their places), so the two boundaries interact. ", "r²SCAN": 0.268, "PBEsol": 0.359, "RPBE": 0.224}, {"member": "Co"}, {"member": "Cu", "r²SCAN": 0.696, "PBEsol": 0.73, "RPBE": 0.569}, {"member": "Ir", "r²SCAN": 1.354, "PBEsol": 1.476, "RPBE": 1.237}, {"member": "Pd"}, {"member": "Pt"}, {"member": "Rh", "note": "Few or none of the search's random starts led straight to this form, so a lower one may well exist. The grains are distorted even in their middles (an atom's neighbours lie up to 0.14 Å from their places), so the two boundaries interact. ", "r²SCAN": 1.15, "PBEsol": 1.245, "RPBE": 1.021}]}, {"quantity": "the work of separation, in J/m²", "methods_and_checks": [{"for": ["Ag", "Al", "Au", "Cu", "Ir", "Rh"], "about": "DFT at 0 K in the DFT code, on the lowest form that a search with potentials found, but for any that was set aside. r²SCAN relaxed it, and PBEsol and RPBE are single points, scaled to their own bulk volumes. The parted faces keep the boundary's repeat, with no larger reconstruction, and may keep part of the boundary. This sort missed its lab check, of clean boundaries in metals. The median of three of our higher-energy boundaries stood for a polycrystal. The energies were measured hot, and ours are at 0 K. Works of separation are unchecked."}, {"for": ["Co", "Pd", "Pt"], "about": "DFT at 0 K in the DFT code, on the lowest form that a search with potentials found, but for any that was set aside. The parted faces keep the boundary's repeat, with no larger reconstruction, and may keep part of the boundary. This sort missed its lab check, of clean boundaries in metals. The median of three of our higher-energy boundaries stood for a polycrystal. The energies were measured hot, and ours are at 0 K. Works of separation are unchecked."}], "members": [{"member": "Ag", "note": "Few or none of the search's random starts led straight to this form, so a lower one may well exist. The grains are distorted even in their middles (an atom's neighbours lie up to 0.29 Å from their places), so the two boundaries interact. ", "r²SCAN": 1.82, "PBEsol": 1.99, "RPBE": 1.07}, {"member": "Al", "r²SCAN": 1.78, "PBEsol": 1.93, "RPBE": 1.47}, {"member": "Au", "note": "Few or none of the search's random starts led straight to this form, so a lower one may well exist. With all its atoms free, the cleaved cell's thin grains or its second boundary changed, and r²SCAN's work of separation was 1.50 J/m². So the half of it around that boundary was held, which can leave the work a few per cent high. The grains are distorted even in their middles (an atom's neighbours lie up to 0.17 Å from their places), so the two boundaries interact. ", "r²SCAN": 1.75, "PBEsol": 2.0, "RPBE": 1.0}, {"member": "Co"}, {"member": "Cu", "r²SCAN": 2.98, "PBEsol": 3.13, "RPBE": 2.09}, {"member": "Ir", "r²SCAN": 5.19, "PBEsol": 5.56, "RPBE": 4.24}, {"member": "Pd"}, {"member": "Pt"}, {"member": "Rh", "note": "Few or none of the search's random starts led straight to this form, so a lower one may well exist. The grains are distorted even in their middles (an atom's neighbours lie up to 0.14 Å from their places), so the two boundaries interact. ", "r²SCAN": 4.15, "PBEsol": 4.55, "RPBE": 3.3}]}, {"quantity": "the excess volume, in Å³/Å²", "methods_and_checks": [{"for": ["Ag", "Al", "Au", "Cu", "Ir", "Rh"], "about": "DFT at 0 K in the DFT code, on the lowest form that a search with potentials found, but for any that was set aside. r²SCAN relaxed it, and PBEsol and RPBE are single points, scaled to their own bulk volumes. The parted faces keep the boundary's repeat, with no larger reconstruction, and may keep part of the boundary. This sort missed its lab check, of clean boundaries in metals. The median of three of our higher-energy boundaries stood for a polycrystal. The energies were measured hot, and ours are at 0 K. Works of separation are unchecked."}, {"for": ["Co", "Pd", "Pt"], "about": "DFT at 0 K in the DFT code, on the lowest form that a search with potentials found, but for any that was set aside. The parted faces keep the boundary's repeat, with no larger reconstruction, and may keep part of the boundary. This sort missed its lab check, of clean boundaries in metals. The median of three of our higher-energy boundaries stood for a polycrystal. The energies were measured hot, and ours are at 0 K. Works of separation are unchecked."}], "members": [{"member": "Ag", "note": "Few or none of the search's random starts led straight to this form, so a lower one may well exist. The grains are distorted even in their middles (an atom's neighbours lie up to 0.29 Å from their places), so the two boundaries interact. ", "r²SCAN": 0.12}, {"member": "Al", "r²SCAN": 0.27}, {"member": "Au", "note": "Few or none of the search's random starts led straight to this form, so a lower one may well exist. With all its atoms free, the cleaved cell's thin grains or its second boundary changed, and r²SCAN's work of separation was 1.50 J/m². So the half of it around that boundary was held, which can leave the work a few per cent high. The grains are distorted even in their middles (an atom's neighbours lie up to 0.17 Å from their places), so the two boundaries interact. ", "r²SCAN": 0.25}, {"member": "Co"}, {"member": "Cu", "r²SCAN": 0.25}, {"member": "Ir", "r²SCAN": 0.25}, {"member": "Pd"}, {"member": "Pt"}, {"member": "Rh", "note": "Few or none of the search's random starts led straight to this form, so a lower one may well exist. The grains are distorted even in their middles (an atom's neighbours lie up to 0.14 Å from their places), so the two boundaries interact. ", "r²SCAN": 0.15}]}]}